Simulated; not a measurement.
{"formula": "BaSi2O5", "space_group": "Pnma", "property": "the electronic and static permittivities, Born charges and optical vibrations at Γ", "method": {"name": "the dielectric response, starting from the crystal as relaxed in RPBE", "program": "our DFT code", "run_in": "RPBE", "as_run": ["Our DFT code calculated the response to a field and the vibrations at Γ by perturbation theory in RPBE, for the relaxed crystal."], "by_quantity": ["birefringence: RPBE, of the electrons alone, at long wavelengths; in size", "refractive index: RPBE, of the electrons alone, at long wavelengths"], "in_general": "Perturbation theory gives the electronic permittivity and, except in most magnets, the Born charges. Where it can't take the ground state's functional, another stands in. Harmonic vibrations give the ions' part. Against measurements, r²SCAN's electronic permittivity was typically 5% off (HSE06's 2%), at worst 31% high or 66% low, and the top frequency 3%. Across 120 crystals, r²SCAN's static permittivity was typically 4% off below 20, and 21% above. Our DFT code gives the electrons' response and force constants. A repeat uses VASP. Our own scripts take slopes where runs give only forces or Berry phases, impose symmetry and sum rules, find the modes, and apply Gonze and Lee's formulas."}, "notes": ["Our DFT code calculated the response to a field and the vibrations at Γ by perturbation theory in RPBE, for the relaxed crystal."], "values": {"electronic_permittivity": 2.66, "static_permittivity": 9.9, "refractive_index": 1.632, "birefringence": 0.028, "lowest_optical_vibration_at_Γ_in_cm⁻¹": 38, "highest_vibration_at_Γ_without_the_longitudinal_shift_in_cm⁻¹": 1104, "highest_vibration_at_Γ_with_the_longitudinal_shift_in_cm⁻¹": 1105}, "structure": {"cell": {"a": 13.849, "b": 7.883, "c": 4.784}, "sites": [["Ba", "4c", 0.0442, 0.25, 0.2053], ["Si", "8d", 0.1846, 0.5484, 0.6553], ["O", "4c", 0.3355, 0.25, 0.0713], ["O", "8d", 0.0874, 0.0349, 0.7723], ["O", "8d", 0.2188, 0.0485, 0.3623]], "relaxed_in": "RPBE", "starting_structure": "a measured one from the Crystallography Open Database"}, "notes_on_the_results": {"notes": ["Electronic permittivity ε∞, with the ions held: 2.70 along a, 2.69 along b and 2.61 along c, with a mean of 2.66. Well below the gap and above the vibrations, the mean gives a refractive index of 1.632, and the birefringence is 0.028.", "Born charges in e, as means over directions: Ba +2.65, Si +3.10, O1 −1.80 (principal values −3.07, −1.31 and −1.04), O2 −1.74 (principal values −2.17, −1.65 and −1.39), O3 −1.78 (principal values −2.87, −1.48 and −1.00).", "Static permittivity, with the ions free and the cell held: 7.76 along a, 11.5 along b and 10.4 along c, with a mean of 9.87. Of the 7.20 that the ions add to the mean, 2.24 comes from the vibration at 82 cm⁻¹ (kinetic energy 49% Ba, 31% O and 20% Si), 1.85 from that at 73 cm⁻¹ (51% Ba, 30% O and 19% Si) and 0.90 from that at 107 cm⁻¹ (55% O, 34% Ba and 11% Si). The polar vibrations' mean frequency, weighted by what each adds and taken over inverse squares, is 95 cm⁻¹.", "Optical vibrations at Γ, without the longitudinal shift, run from 38 to 1104 cm⁻¹, and number 93. The lowest one's kinetic energy is 53% O, 27% Ba and 20% Si, and the highest one's 61% O and 39% Si. With the field that a long polar wave brings, the highest frequency in any direction is 1105 cm⁻¹."]}, "run_times": {"this_calculation": ["Our DFT code, RPBE DFPT Γ-point phonons, permittivity and Born charges with their ground state (32 atoms, 24 k-points, further k-points of its own for the field's response): 50 s on 16 vCPUs (AMD EPYC)."]}}